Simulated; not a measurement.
{"material": "amorphous SiO₂/largely crystalline HfO₂ with an oxide layer of 50% Sn and 50% Zr", "family": "dipole layers between amorphous silica and largely crystalline hafnia", "design": {"dopant": "Zr", "codopant": "Sn", "share": 50}, "added_cations_1e14_per_cm2": {"Sn": 3.63, "Zr": 3.63}, "method": "Learned potentials made this structure. NEP89 quenched the two films, and PET-MAD relaxed them, and then, with every mass set to 25 u, melted the middle of the stack at 5000 K, held it at 3200 K for 4.5 ps, cooled it to 1400 K in 9 ps and then to 100 K, and relaxed it. r²SCAN at 500 eV (PAW, Γ point, dipole correction) then relaxed it for up to 12 steps, towards 0.12 eV/Å. Atoms tagged 0 stayed where the potentials put them, and those tagged 2 moved as one body. The undoped stacks' and crystalline oxides' values were calculated beforehand in the DFT code, with the same PAW files. A threshold shift is the vacuum step of a blank, which is the same stack with a layer of HfO₂, less this stack's.", "check_against_measurements": "This method missed its check: for six elements, differences between mean shifts were 0.32 V off, where 0.25 was allowed and predicting no change gives 0.44. That supports a large change's direction, and not its size. The other quantities are unchecked. No measured shift was compared for Sn. No measured shift was compared for Zr.", "limits": "There is no silicon channel, gate metal or fixed charge, and the layer was put at the interface by hand. The potentials have no explicit long-range electrostatics. PET-MAD's energies favour large dipoles more than r²SCAN's do, so it probably exaggerates differences between layers. The slab's free faces can set its gap. The melt's height is fixed by an assumed volume for each oxide, which the added thickness mostly repeats.", "note": "This is one small glass. Its step scatters from glass to glass by 0.6 to 1.2 V, depending on the layer, so only the mean of many is a prediction. A state's shares are as the DFT code divides it among the atoms, and another division would give other shares.", "zero_of_the_shifts": "The blank only adds HfO₂ to HfO₂, which should shift nothing, yet its vacuum step lies 0.26 ± 0.05 V from that of the stack with no layer, for an unknown cause. So the zero of these shifts is unsure by about that much, and those from the blank were mostly more negative than the measured ones. This layer's mean shift is negative from the blank and positive from the stack with no layer, so the calculation doesn't show which way it moves a threshold.", "threshold_shift_of_all_cells_V": {"mean": -0.092, "standard_error": 0.066, "cells": 121, "mean_from_the_stack_with_no_layer": 0.193}, "r2SCAN": {"vacuum_step_hafnia_less_silica_eV": -1.61, "slab_gap_eV": 3.766, "highest_filled_state_shares": {"Si": 0.0, "O": 0.96, "Hf": 0.02, "Zr": 0.01, "Sn": 0.01}, "lowest_empty_state_shares": {"Si": 0.02, "O": 0.58, "Hf": 0.08, "Zr": 0.03, "Sn": 0.29}, "threshold_shift_V": 0.237, "largest_force_left_eV_per_angstrom": 1.252, "dopants": {"Sn": {"effective_coordination_number": 5.4, "oxygen_bond_angstrom": 2.053, "share_of_its_oxygens_on_Si": 0.3, "share_of_its_oxygens_on_Hf": 0.6}, "Zr": {"effective_coordination_number": 4.95, "oxygen_bond_angstrom": 2.054, "share_of_its_oxygens_on_Si": 0.37, "share_of_its_oxygens_on_Hf": 0.47}}, "Si_O_Si_bridges": 42, "oxygens_on_one_Si": 12, "O_O_bonds": 0}, "structure_from_the_learned_potentials": {"cell_angstrom": [10.5, 10.5, 29.0], "elements": "Si Si Si O Si O Si O O O O Si Si Si Si O O Si O Si Si O O Si O Si O O Si O O Si O Si O Si Si O Si Si Si O O O O O O O O Si O O O O Si O O O O O O O O O O O O O O O O O O Hf Hf O O O O O O O O O Hf O O O O O O O O Hf O O O Hf O Hf O O Hf O Hf Hf Hf O O O Hf O O Hf Hf O O Hf O O Hf Hf O O O Hf Hf O O Hf Hf O Hf O O O O Hf Hf O O Hf O O O Zr O O O O O O Zr O O Zr O Zr O O O Sn Sn Sn Sn O O O", "tags": "101111000111011101011101101001101000010001110000010101001001000001010111211112112111222122212111221211221122222222112222112121111211212112121221111111111111111111111111", "positions_angstrom": [[5.178, 5.445, 15.065], [4.583, 10.281, 6.017], [4.516, 5.96, 10.395], [0.121, 2.346, 13.078], [4.078, 7.442, 13.089], [8.358, 4.016, 9.963], [7.96, 3.932, 8.402], [3.571, 0.845, 5.259], [2.392, 4.998, 7.521], [6.068, 5.678, 16.418], [5.726, 6.724, 9.595], [7.566, 5.116, 13.637], [2.43, 1.911, 5.776], [2.234, 1.269, 10.891], [4.491, 2.88, 10.414], [3.035, 0.519, 9.678], [4.439, 0.126, 7.62], [10.294, 3.917, 13.29], [9.932, 1.533, 7.275], [8.787, 5.179, 11.001], [9.092, 9.611, 13.554], [4.315, 6.373, 11.917], [4.771, 2.489, 8.797], [9.898, 10.428, 10.623], [4.94, 4.404, 10.5], [3.667, 1.329, 8.421], [3.172, 6.278, 9.58], [2.744, 3.464, 5.347], [8.448, 7.494, 6.573], [6.143, 4.515, 14.112], [2.726, 0.713, 12.325], [3.612, 7.319, 6.304], [0.933, 4.528, 14.227], [7.721, 10.218, 5.835], [0.664, 5.128, 5.655], [2.115, 6.365, 8.352], [6.062, 6.389, 8.042], [1.326, 5.655, 16.782], [2.249, 4.91, 5.896], [8.604, 1.15, 8.129], [9.87, 1.815, 5.671], [2.829, 2.792, 10.692], [10.256, 8.948, 10.038], [8.98, 6.613, 10.274], [9.361, 3.34, 5.334], [0.924, 1.578, 5.206], [7.606, 2.42, 7.944], [9.434, 7.773, 7.851], [8.337, 8.736, 5.533], [9.964, 7.509, 9.342], [4.711, 6.505, 7.182], [5.192, 1.835, 11.443], [7.852, 10.403, 7.448], [4.594, 8.849, 12.488], [9.651, 4.77, 6.077], [9.295, 4.494, 7.65], [0.74, 6.558, 9.134], [6.132, 10.405, 5.49], [3.072, 6.178, 5.248], [8.773, 4.02, 14.084], [4.128, 8.732, 5.718], [7.008, 7.414, 7.267], [8.808, 6.131, 5.743], [6.715, 4.896, 8.032], [2.352, 7.602, 7.313], [9.179, 10.248, 12.066], [8.712, 0.802, 5.092], [0.683, 0.904, 10.709], [2.51, 1.845, 7.403], [8.886, 0.733, 9.65], [7.567, 5.31, 12.048], [10.074, 4.691, 11.879], [8.588, 1.754, 23.835], [3.168, 7.019, 19.821], [8.297, 0.054, 19.778], [7.156, 6.969, 18.259], [4.528, 6.987, 18.336], [8.558, 3.505, 21.88], [1.912, 5.396, 19.646], [9.634, 3.403, 18.335], [0.903, 8.74, 23.908], [4.401, 8.795, 20.246], [4.387, 5.273, 20.297], [7.139, 5.254, 20.018], [4.712, 5.243, 22.365], [8.592, 8.747, 23.844], [8.555, 10.494, 21.888], [0.0, 2.532, 16.158], [5.832, 3.496, 22.068], [3.342, 1.747, 23.847], [8.561, 7.005, 21.879], [7.666, 1.738, 16.098], [0.588, 6.999, 22.079], [3.065, 3.557, 19.716], [1.387, 8.284, 16.561], [9.665, 5.216, 20.243], [3.344, 8.738, 23.835], [7.302, 6.996, 23.461], [4.45, 1.637, 19.977], [9.968, 5.251, 22.366], [10.078, 8.306, 13.604], [7.612, 9.51, 14.17], [7.296, 3.5, 23.461], [3.309, 6.976, 21.887], [8.472, 7.076, 19.831], [3.033, 10.423, 19.639], [9.968, 8.746, 22.378], [3.302, 10.5, 21.89], [3.303, 3.487, 21.881], [3.342, 5.234, 23.841], [9.969, 1.748, 22.373], [0.901, 1.749, 23.903], [0.899, 5.249, 23.899], [7.3, 10.498, 23.469], [5.785, 8.715, 18.434], [9.107, 8.608, 16.611], [0.58, 3.498, 22.082], [2.053, 10.494, 23.478], [6.153, 8.744, 23.892], [0.581, 10.496, 22.095], [8.26, 3.554, 19.853], [7.851, 7.028, 16.281], [6.147, 5.247, 23.89], [4.183, 9.993, 17.984], [8.589, 5.255, 23.832], [0.305, 5.185, 18.35], [5.773, 1.947, 18.388], [4.526, 3.732, 18.363], [1.918, 10.208, 14.734], [2.052, 6.99, 23.472], [0.293, 8.927, 18.058], [1.9, 8.609, 19.446], [4.711, 1.748, 22.37], [7.172, 8.792, 19.946], [6.149, 1.753, 23.894], [9.756, 1.696, 20.238], [9.562, 0.189, 18.097], [4.72, 8.742, 22.368], [0.492, 1.772, 18.545], [5.827, 10.497, 22.084], [1.94, 1.728, 19.977], [2.052, 3.494, 23.469], [5.834, 6.993, 22.07], [1.688, 0.223, 17.906], [4.762, 1.755, 16.748], [3.535, 0.425, 16.153], [2.505, 7.439, 13.506], [8.971, 5.314, 16.758], [7.061, 3.572, 18.028], [2.437, 2.061, 15.449], [4.749, 0.232, 14.605], [4.914, 6.893, 14.376], [4.614, 0.292, 12.696], [3.819, 4.69, 15.379], [1.738, 3.392, 18.056], [2.033, 4.092, 15.86], [6.477, 8.674, 16.487], [7.856, 10.229, 16.138], [9.683, 8.894, 20.169], [10.039, 7.052, 18.503], [7.206, 1.822, 19.996], [5.774, 5.322, 18.483], [0.736, 1.339, 14.653], [8.625, 3.393, 16.412], [1.236, 8.343, 14.642], [9.663, 0.128, 14.746], [7.87, 6.485, 14.397], [6.846, 0.095, 18.154]]}, "structure_after_r2SCAN": {"cell_angstrom": [10.5, 10.5, 29.0], "elements": "Si Si Si O Si O Si O O O O Si Si Si Si O O Si O Si Si O O Si O Si O O Si O O Si O Si O Si Si O Si Si Si O O O O O O O O Si O O O O Si O O O O O O O O O O O O O O O O O O Hf Hf O O O O O O O O O Hf O O O O O O O O Hf O O O Hf O Hf O O Hf O Hf Hf Hf O O O Hf O O Hf Hf O O Hf O O Hf Hf O O O Hf Hf O O Hf Hf O Hf O O O O Hf Hf O O Hf O O O Zr O O O O O O Zr O O Zr O Zr O O O Sn Sn Sn Sn O O O", "tags": "101111000111011101011101101001101000010001110000010101001001000001010111211112112111222122212111221211221122222222112222112121111211212112121221111111111111111111111111", "positions_angstrom": [[5.695, 6.122, 15.046], [4.583, 10.281, 6.017], [4.505, 6.114, 10.403], [0.5, 2.84, 12.964], [4.39, 7.855, 12.985], [8.345, 4.093, 9.972], [7.96, 3.932, 8.402], [3.571, 0.845, 5.259], [2.392, 4.998, 7.521], [6.48, 6.766, 16.322], [5.739, 6.791, 9.58], [7.999, 5.64, 13.662], [2.43, 1.911, 5.776], [2.23, 1.406, 10.882], [4.465, 3.025, 10.35], [3.082, 0.588, 9.744], [4.439, 0.126, 7.62], [10.704, 4.412, 13.111], [9.932, 1.533, 7.275], [8.823, 5.306, 10.928], [9.62, 9.98, 13.696], [4.253, 6.702, 11.867], [4.771, 2.489, 8.797], [9.978, 10.473, 10.597], [4.888, 4.549, 10.536], [3.667, 1.329, 8.421], [3.166, 6.347, 9.568], [2.744, 3.464, 5.347], [8.448, 7.494, 6.573], [6.747, 4.981, 14.473], [2.67, 0.944, 12.377], [3.612, 7.319, 6.304], [1.434, 5.1, 13.862], [7.721, 10.218, 5.835], [0.664, 5.128, 5.655], [2.115, 6.365, 8.352], [6.062, 6.389, 8.042], [1.639, 6.637, 16.165], [2.249, 4.91, 5.896], [8.604, 1.15, 8.129], [9.87, 1.815, 5.671], [2.815, 2.917, 10.616], [10.344, 9.002, 9.995], [8.915, 6.737, 10.197], [9.361, 3.34, 5.334], [0.924, 1.578, 5.206], [7.606, 2.42, 7.944], [9.434, 7.773, 7.851], [8.337, 8.736, 5.533], [9.991, 7.563, 9.32], [4.711, 6.505, 7.182], [5.216, 2.053, 11.407], [7.852, 10.403, 7.448], [4.838, 9.214, 12.229], [9.651, 4.77, 6.077], [9.295, 4.494, 7.65], [0.733, 6.564, 9.13], [6.132, 10.405, 5.49], [3.072, 6.178, 5.248], [9.298, 4.646, 14.094], [4.128, 8.732, 5.718], [7.008, 7.414, 7.267], [8.808, 6.131, 5.743], [6.715, 4.896, 8.032], [2.352, 7.602, 7.313], [9.44, 10.268, 12.11], [8.712, 0.802, 5.092], [0.702, 1.022, 10.626], [2.51, 1.845, 7.403], [8.889, 0.726, 9.66], [7.715, 5.455, 12.096], [10.235, 4.99, 11.676], [9.077, 2.868, 23.667], [3.59, 8.155, 19.643], [8.751, 1.161, 19.65], [7.658, 8.014, 18.088], [5.008, 8.066, 18.217], [9.047, 4.619, 21.712], [2.428, 6.498, 19.292], [10.166, 4.51, 18.13], [1.392, 9.854, 23.74], [4.917, 9.882, 20.122], [4.855, 6.376, 20.126], [7.629, 6.339, 19.905], [5.201, 6.356, 22.197], [9.08, 9.861, 23.676], [9.044, 11.608, 21.72], [0.479, 3.319, 16.035], [6.321, 4.61, 21.9], [3.831, 2.861, 23.679], [9.05, 8.119, 21.711], [8.105, 2.7, 16.17], [1.077, 8.113, 21.911], [3.567, 4.682, 19.502], [2.188, 9.015, 17.077], [10.175, 6.26, 20.052], [3.833, 9.852, 23.667], [7.791, 8.11, 23.293], [4.964, 2.731, 19.776], [10.457, 6.365, 22.198], [10.704, 8.833, 14.023], [8.226, 9.689, 14.466], [7.786, 4.614, 23.293], [3.798, 8.09, 21.719], [8.964, 8.11, 19.656], [3.538, 11.556, 19.545], [10.457, 9.86, 22.21], [3.792, 11.613, 21.722], [3.792, 4.601, 21.713], [3.831, 6.348, 23.673], [10.458, 2.862, 22.205], [1.39, 2.863, 23.735], [1.388, 6.362, 23.731], [7.788, 11.612, 23.301], [6.274, 9.752, 18.394], [9.628, 9.583, 16.735], [1.069, 4.612, 21.914], [2.542, 11.608, 23.31], [6.642, 9.858, 23.724], [1.07, 11.61, 21.927], [8.787, 4.653, 19.682], [8.227, 8.079, 15.966], [6.636, 6.361, 23.722], [4.624, 10.956, 17.916], [9.078, 6.369, 23.664], [0.799, 6.309, 17.971], [6.293, 3.033, 18.129], [5.063, 4.814, 18.19], [2.136, 10.738, 15.105], [2.54, 8.104, 23.304], [0.78, 10.008, 18.154], [2.368, 9.805, 19.595], [5.2, 2.862, 22.203], [7.708, 9.833, 19.852], [6.638, 2.867, 23.726], [10.247, 2.817, 20.056], [10.008, 1.284, 17.955], [5.209, 9.856, 22.2], [0.97, 2.861, 18.341], [6.316, 11.611, 21.916], [2.438, 2.917, 19.762], [2.541, 4.608, 23.302], [6.323, 8.106, 21.902], [2.152, 1.254, 17.833], [5.134, 2.671, 16.604], [3.924, 1.227, 16.116], [3.027, 8.044, 13.866], [9.437, 6.359, 16.588], [7.575, 4.688, 17.854], [2.857, 2.798, 15.138], [4.966, 0.674, 14.531], [5.573, 7.361, 14.01], [4.62, 0.596, 12.644], [4.275, 5.481, 15.368], [2.232, 4.499, 17.731], [2.462, 4.817, 15.569], [6.922, 9.756, 16.459], [8.401, 11.16, 16.192], [10.2, 10.011, 19.991], [10.618, 8.076, 18.463], [7.695, 2.943, 19.805], [6.27, 6.425, 18.373], [1.137, 1.913, 14.574], [9.13, 4.371, 16.279], [1.784, 8.652, 15.198], [9.913, 0.883, 14.551], [8.308, 7.091, 14.206], [7.297, 1.119, 18.105]]}, "run_times": ["melt and quench of 2 cells with the learned potential PET-MAD, 64 runs (168 atoms): 2,034 to 7,077 s each on 4 vCPUs (AMD EPYC, Intel Xeon).", "r²SCAN relaxation, 127 runs (168 atoms): 129 to 1,223 s each on 16 vCPUs (AMD EPYC, Intel Xeon).", "HSE06 single point, 4 runs (168 atoms): 592 to 696 s each on 16 vCPUs (AMD EPYC, Intel Xeon)."]}